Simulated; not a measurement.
{"formula": "RbSbBrF3", "space_group": "P-1", "property": "relaxed structure and formation energy", "method": {"name": "r²SCAN", "program": "dft", "known_error": "On oxides and halides in our tests, it missed measured formation enthalpies by 0.07 eV per atom and volumes by 1% on average. Its competing phases and elements may have used any of our builds. Put on one zero, their energies agreed within 0.13 meV per atom in nine of ten, but about one magnetic run in fifty ended in another state."}, "notes": ["A learned potential took the relaxation's first steps, and DFT finished it. No distortion of lower symmetry was looked for, except any that an order of spins or orbitals brings, so the crystal may be unstable against one.", "The values with spin–orbit coupling rest on a further run, with no atom moved. All the others leave it out.", "The hull is built from a list of measured and predicted phases of these elements, in the same method. Most of those were relaxed by a learned potential and then loosely by DFT, which in a few left the potential's cell as it was.", "A label such as F1 counts that element's sites, in the structure's order.", "The formation energy is relative to bcc Rb, rhombohedral Sb, solid Br₂ and F₂ molecules.", "Our list of phases has no other structure of this formula, so none was compared.", "The gap of a halide in r²SCAN is typically 25 to 35% too narrow, by our tests."], "structure": {"cell": {"a": 4.494, "b": 7.7, "c": 8.97, "alpha": 110.45, "beta": 100.04, "gamma": 104.07}, "sites": [["Rb", "2i", 0.0148, 0.189, 0.3504], ["Sb", "2i", 0.314, 0.6608, 0.2078], ["Br", "2i", 0.437, 0.2675, 0.0714], ["F", "2i", 0.2209, 0.2584, 0.6988], ["F", "2i", 0.305, 0.6232, 0.415], ["F", "2i", 0.3962, 0.9446, 0.3189]], "relaxed_in": "r²SCAN", "before_relaxation": {"source": "a measured one from the Crystallography Open Database", "space_group": "P-1", "cell": {"a": 4.448, "b": 7.72, "c": 8.906, "alpha": 109.96, "beta": 100.5, "gamma": 103.68}, "sites": [["Rb", "2i", 0.0097, 0.1864, 0.3447], ["Sb", "2i", 0.3091, 0.6626, 0.2099], ["Br", "2i", 0.4343, 0.2687, 0.0704], ["F", "2i", 0.236, 0.264, 0.699], ["F", "2i", 0.306, 0.625, 0.415], ["F", "2i", 0.403, 0.935, 0.32]]}}, "values": {"formation_energy_eV_per_atom": -2.367, "energy_above_hull_meV_per_atom": 0, "cohesive_energy_eV_per_atom": 3.58, "band_gap_eV": 4.19, "gap_is_direct": false, "least_direct_gap_eV": 4.35, "density_g_per_cm3": 4.23, "volume_Å3_per_atom": 22.53, "magnetic_order": "none", "formation_energy_with_spin_orbit_eV_per_atom": -2.359, "band_gap_with_spin_orbit_eV": 4.11, "least_direct_gap_with_spin_orbit_eV": 4.26, "dimensions_of_bonding": 3, "is_polar": false, "nearest_neighbours_Å": {"Sb–F": 1.96, "Rb–F": 2.82, "Sb–Br": 3.07}, "neighbours": {"Rb": "7 F at 2.82 to 3.19 Å and 3 Br (1 at 3.52, 1 at 3.60 and 1 at 3.92 Å)", "Sb": "4 F (3 at 1.96 to 1.98 and 1 at 2.82 Å) and 2 Br at 3.07 and 3.08 Å", "Br": "2 Sb at 3.07 and 3.08 Å (95° apart) and 3 Rb (1 at 3.52, 1 at 3.60 and 1 at 3.92 Å)", "F1": "2 Sb at 1.96 and 2.82 Å and 2 Rb at 2.91 and 3.19 Å", "F2": "1 Sb at 1.98 Å and 3 Rb (1 at 2.92, 1 at 3.06 and 1 at 3.08 Å)", "F3": "1 Sb at 1.97 Å and 2 Rb at 2.82 and 2.86 Å"}, "shortest_distances_of_other_pairs_Å": {"Sb–Sb": 3.81}, "lowest_mixture_of_other_formulas": [{"formula": "RbSb2F7", "space_group": "P2_1/c", "share_of_atoms": 0.556, "formation_energy_eV_per_atom": -2.655, "structure_is_from": "the Materials Project"}, {"formula": "Rb2SbBr3F2", "space_group": "P-1", "share_of_atoms": 0.444, "formation_energy_eV_per_atom": -1.979, "structure_is_by_analogy": true}], "energy_above_that_mixture_meV_per_atom": -13}, "measured": ["Measured at an unlisted temperature: a = 4.448 Å, b = 7.720 Å, c = 8.906 Å, α = 109.96°, β = 100.50° and γ = 103.68° (Revue de Chimie Minerale 14, 76, 1977; COD 1529825). The relaxed volume is 1.1% larger. In the measured cell, the relaxed fractional coordinates put every atom within 0.09 Å of its measured place.", "Measured: density 4.23 g/cm³ (triclinic, single crystal, measured density).", "Measured: volume 22.29 Å³/atom (diffraction)."], "notes_on_the_results": {"notes": ["Through its 2 Br and 4 F, Sb shares an edge with 1 Sb, and corners with 2 Sb (Sb–F–Sb 140°). That count leaves out Rb.", "The relaxed crystal is itself among the listed phases, one from the Materials Project, and the Materials Project or the COD lists a sample in its space group.", "No moments survive from a start with parallel spins.", "The band gap is indirect, from the zone-boundary point k = (0, 0, 0.5) to the zone-boundary point k = (0, 0.5, −0.5). The least direct gap lies at a point near k = (0, 0.43, −0.5). Here k is in the reciprocal axes of the conventional cell."]}, "run_times": {"relaxation_and_ground_state": ["r²SCAN single point, 2 runs (12 atoms): 6 s (24 k-points) and 17 s (45 k-points, spin-polarised) on 4 vCPUs (AMD EPYC).", "r²SCAN relaxation, 2 runs (12 atoms): 11 s (45 k-points, 8 steps) and 15 s (168 k-points, 2 steps) on 16 vCPUs (AMD EPYC).", "r²SCAN single point with band energies, 2 runs (12 atoms, 45 k-points): 7 s (bands at 46 k-points) and 10 s (bands at 153 k-points) on 16 vCPUs (AMD EPYC).", "r²SCAN single point with band energies (12 atoms, 45 k-points, bands at 30 k-points): 15 s on 4 vCPUs (AMD EPYC).", "r²SCAN+SOC single point with band energies (12 atoms, 24 k-points, bands at 15 k-points): 11 s on 16 vCPUs (AMD EPYC).", "Together these used 17 vCPU-minutes."]}}